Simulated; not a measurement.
{"material": "amorphous Ta₀.₉Nb₀.₁O₂.₁₄N₀.₂₄ on monolayer WSe₂", "family": "amorphous insulators on monolayer channels", "design": {"channel": "WSe2", "host": "Ta", "guest": "Nb", "share": 0.1, "nitrogen": 0.1}, "what": "one periodic stack of amorphous Ta₀.₉Nb₀.₁O₂.₁₄N₀.₂₄ and monolayer WSe₂, with two interfaces", "formula": "Nb4Ta31W12H8N9O78Se24", "method": "A stack is periodic, with one perfect trigonal prismatic sheet of 12 formula units between the two faces of a film of the insulator. The film was melted and quenched alone by the learned potential PET-MAD, with every mass set to 25 u, and four hydrogens on each face, which extra anions balance (two H₂O in an oxide). Restraints kept it within 21 Å, the anions apart, and each hydrogen on an anion near its face. That potential, with D3's dispersion, laid the sheet on the film and set the stack's height. Then r²SCAN+rVV10 relaxed its atoms for up to about eight steps at Γ, and r²SCAN at one other k-point lined up the sheet and the film's middle by the potentials at their atoms. The insulator's edges are medians over 6 cells of the glass alone, which PET-MAD quenched and r²SCAN relaxed. They are from PBE0 with 1/ε∞ of exact exchange, in one snapshot of PET-MAD's zero-point and 300 K vibrations. The sheet is cut from the 2H crystal, as r²SCAN+rVV10 relaxes that. Its edges are the free sheet's in HSE06, each moved as spin–orbit coupling moves r²SCAN's. The code is our DFT code, but for the crystal, the spin–orbit shifts and the glass's ε∞, which are VASP's.", "check_against_measurements": {"summary": "This method failed its check, against 20 barriers for holes by photoemission on MoS₂ and WS₂ of one or more layers. A change of insulator was 1.31 eV off (root mean square), where 0.5 was allowed and predicting no change gives 1.28. The values were 1.0 eV off, and the worst, one each of TiO₂ and ZnO, 2.5 eV. Three changes of channel on silica were 0.95 eV off, against 0.57. Six conduction edges by internal photoemission were from 0.4 eV too low to 1.4 eV too high. These figures are from before hydrogen was tethered to the anions in the melt. The channel's gap, which the barrier for electrons subtracts, is unchecked, as are the density, the permittivity and the bonds.", "properties": {}}, "caveats": ["The barriers rest on the dipoles of the film's faces, which the potential and the assumed amount of hydrogen set, and the standard errors leave that out. The potential feels no long-range field, and nothing keeps a film unpolarised. So a stack's barriers are for the film's middle, between faces whose own can differ by 2 eV. An insulator that is grown on a sheet may meet it quite differently, and its screening of the sheet's gap isn't included.", "A stack has a gap if r²SCAN gives it over 0.3 eV at its one k-point. The others are averaged in, and the mean is unsound if they are the majority.", "By our own rule, a cell is partly crystallised if its cations' strongest Bragg peak is over half a perfect crystal's. Glassy ones have 0.15 to 0.4 of it, and some lie between.", "The hybrid's gaps of these glasses can miss those of real films by about 2 eV either way. Silica's is 9.9 eV against a measured 8.9 (Afanas'ev and Stesmans, 2000).", "The quick quench leaves defects in some films, such as molecules of water, or silicon with under four anions."], "this_stack": {"electron_barrier_ev": 0.301, "hole_barrier_ev": 2.517, "r2scan_gap_at_one_k_point_ev": 1.696}, "mean_of_all_stacks": {"electron_barrier_ev": 0.077, "hole_barrier_ev": 2.743, "percent_with_a_gap": 87.5}, "partly_crystallised": false, "strongest_bragg_peak_of_the_cations": 0.391, "closest_pair_across_without_hydrogen": {"atoms": "Se–O", "angstrom": 3.05}, "hydrogens_on_no_anion": 0, "oxygens_with_two_or_more_hydrogens": 0, "quench_ps": 14.1, "structure_from_learned_potential": {"lattice_angstrom": [[11.424, 0.0, 0.0], [-5.712, 9.894, 0.0], [0.0, 0.0, 26.893]], "sites_fractional": [["W", 0.1753, 0.666, 0.0555], ["Se", 0.8411, 0.3324, 0.9934], ["Se", 0.8408, 0.3318, 0.1175], ["W", 0.3404, 0.998, 0.0551], ["Se", 0.008, 0.6657, 0.994], ["Se", 0.0085, 0.6656, 0.1175], ["W", 0.1736, 0.165, 0.0553], ["Se", 0.8414, 0.8317, 0.9938], ["Se", 0.8408, 0.8318, 0.1174], ["W", 0.3406, 0.4989, 0.0551], ["Se", 0.0076, 0.1656, 0.9935], ["Se", 0.0077, 0.1656, 0.1174], ["W", 0.5076, 0.8319, 0.0546], ["Se", 0.1741, 0.4989, 0.9935], ["Se", 0.1744, 0.4992, 0.1172], ["W", 0.5076, 0.333, 0.0554], ["Se", 0.1737, 0.9979, 0.9938], ["Se", 0.1749, 0.999, 0.1172], ["W", 0.6743, 0.665, 0.0556], ["Se", 0.3407, 0.3317, 0.9933], ["Se", 0.3399, 0.3325, 0.1166], ["W", 0.8419, 0.9989, 0.0554], ["Se", 0.508, 0.665, 0.9935], ["Se", 0.5071, 0.6658, 0.1169], ["W", 0.675, 0.1661, 0.0553], ["Se", 0.3412, 0.8325, 0.993], ["Se", 0.3428, 0.8327, 0.1165], ["W", 0.8411, 0.4985, 0.0557], ["Se", 0.5069, 0.1661, 0.994], ["Se", 0.5072, 0.1651, 0.1166], ["W", 0.0077, 0.8321, 0.0558], ["Se", 0.6746, 0.4986, 0.9937], ["Se", 0.6741, 0.4984, 0.1175], ["W", 0.0074, 0.3321, 0.0555], ["Se", 0.6757, 0.9994, 0.9935], ["Se", 0.6742, 0.9977, 0.1163], ["O", 0.7128, 0.7212, 0.3071], ["O", 0.0352, 0.9821, 0.6728], ["N", 0.9229, 0.1826, 0.3442], ["Ta", 0.8914, 0.0729, 0.2882], ["O", 0.5254, 0.766, 0.4781], ["Ta", 0.1191, 0.4606, 0.5879], ["N", 0.6377, 0.2791, 0.2975], ["O", 0.5756, 0.3094, 0.435], ["Nb", 0.55, 0.6048, 0.4639], ["Ta", 0.7872, 0.4146, 0.3312], ["Ta", 0.4027, 0.7105, 0.7013], ["O", 0.5604, 0.7473, 0.6512], ["O", 0.2571, 0.0633, 0.8773], ["Ta", 0.3263, 0.2374, 0.3043], ["Ta", 0.6647, 0.9532, 0.5032], ["Ta", 0.4746, 0.6223, 0.8208], ["O", 0.7156, 0.0055, 0.2687], ["N", 0.8048, 0.9214, 0.4876], ["O", 0.2328, 0.6928, 0.7216], ["O", 0.2926, 0.168, 0.644], ["O", 0.6348, 0.8922, 0.5775], ["O", 0.3574, 0.9263, 0.8069], ["O", 0.2156, 0.8385, 0.2119], ["O", 0.9108, 0.9962, 0.7759], ["O", 0.0825, 0.9712, 0.4709], ["N", 0.7964, 0.3428, 0.3953], ["Ta", 0.6661, 0.7286, 0.5975], ["O", 0.685, 0.7703, 0.8205], ["O", 0.9337, 0.3785, 0.5807], ["Ta", 0.6175, 0.9595, 0.6424], ["N", 0.5509, 0.04, 0.8894], ["Ta", 0.3925, 0.2455, 0.4359], ["N", 0.4298, 0.2759, 0.2298], ["O", 0.1622, 0.4476, 0.3758], ["Ta", 0.3217, 0.6997, 0.4858], ["O", 0.6835, 0.3602, 0.6075], ["O", 0.5801, 0.6328, 0.5422], ["O", 0.9414, 0.7556, 0.5151], ["Ta", 0.762, 0.452, 0.4511], ["O", 0.2344, 0.0543, 0.2793], ["O", 0.9375, 0.6043, 0.4408], ["O", 0.8484, 0.8568, 0.5861], ["O", 0.9512, 0.4366, 0.3026], ["O", 0.4427, 0.8946, 0.5137], ["N", 0.0989, 0.0838, 0.5645], ["O", 0.9646, 0.2527, 0.4407], ["O", 0.4791, 0.4212, 0.3114], ["O", 0.2979, 0.2986, 0.7248], ["O", 0.0167, 0.7544, 0.7351], ["Ta", 0.7425, 0.2549, 0.5634], ["Ta", 0.4856, 0.3601, 0.7445], ["O", 0.996, 0.2326, 0.2501], ["O", 0.2592, 0.6154, 0.5507], ["O", 0.6557, 0.0793, 0.351], ["O", 0.1408, 0.9967, 0.7771], ["Ta", 0.7123, 0.467, 0.6608], ["Ta", 0.1412, 0.3914, 0.4507], ["O", 0.3478, 0.5359, 0.4708], ["O", 0.557, 0.1523, 0.5353], ["N", 0.7658, 0.5638, 0.3533], ["O", 0.2687, 0.9796, 0.5673], ["Ta", 0.6052, 0.1001, 0.284], ["Ta", 0.5878, 0.5835, 0.3488], ["O", 0.3641, 0.0627, 0.4454], ["O", 0.6669, 0.0027, 0.7985], ["O", 0.1444, 0.3417, 0.6305], ["Ta", 0.9807, 0.9007, 0.7343], ["Ta", 0.2941, 0.636, 0.3484], ["O", 0.6535, 0.3739, 0.7242], ["O", 0.371, 0.2149, 0.5113], ["O", 0.5132, 0.5473, 0.878], ["O", 0.78, 0.1272, 0.5369], ["O", 0.3442, 0.5315, 0.6799], ["O", 0.2197, 0.5216, 0.2854], ["O", 0.79, 0.7871, 0.7249], ["O", 0.1306, 0.3468, 0.5265], ["O", 0.322, 0.7127, 0.4121], ["O", 0.4735, 0.4544, 0.4138], ["O", 0.68, 0.5467, 0.4772], ["Ta", 0.2354, 0.2547, 0.5354], ["O", 0.7879, 0.3743, 0.5057], ["Ta", 0.7256, 0.898, 0.7594], ["O", 0.7291, 0.986, 0.6966], ["O", 0.3521, 0.3737, 0.5834], ["O", 0.2934, 0.4968, 0.8049], ["O", 0.8985, 0.5436, 0.673], ["Nb", 0.8998, 0.7664, 0.3306], ["Ta", 0.3865, 0.027, 0.5125], ["O", 0.4601, 0.6507, 0.3378], ["Ta", 0.3141, 0.3617, 0.657], ["Ta", 0.2231, 0.878, 0.2745], ["O", 0.1918, 0.2748, 0.3063], ["O", 0.1386, 0.8325, 0.6439], ["Ta", 0.0707, 0.3627, 0.3053], ["Ta", 0.5084, 0.9274, 0.8383], ["O", 0.9411, 0.9452, 0.3061], ["Ta", 0.9474, 0.9256, 0.5229], ["O", 0.5066, 0.4187, 0.671], ["O", 0.1312, 0.5813, 0.6367], ["O", 0.6727, 0.0589, 0.4475], ["O", 0.0193, 0.7586, 0.2879], ["Nb", 0.1659, 0.0117, 0.6183], ["O", 0.7185, 0.6209, 0.6333], ["Nb", 0.0856, 0.6852, 0.6837], ["O", 0.5341, 0.5123, 0.7792], ["O", 0.6742, 0.1339, 0.6237], ["O", 0.4354, 0.2211, 0.7922], ["Ta", 0.7954, 0.1755, 0.3987], ["O", 0.212, 0.8051, 0.4801], ["O", 0.0024, 0.8207, 0.3889], ["O", 0.6497, 0.7021, 0.4089], ["O", 0.4478, 0.7461, 0.861], ["O", 0.2476, 0.7541, 0.3184], ["N", 0.5088, 0.748, 0.7579], ["O", 0.4455, 0.8862, 0.6695], ["O", 0.6454, 0.1479, 0.214], ["Ta", 0.051, 0.7904, 0.4568], ["O", 0.3309, 0.1885, 0.3701], ["Ta", 0.2946, 0.0508, 0.8155], ["O", 0.4224, 0.986, 0.2826], ["O", 0.1302, 0.5395, 0.4689], ["O", 0.2343, 0.2749, 0.4587], ["H", 0.5243, 0.2906, 0.2375], ["H", 0.4442, 0.3616, 0.2126], ["H", 0.385, 0.1987, 0.2049], ["H", 0.6708, 0.0955, 0.1932], ["H", 0.7499, 0.7705, 0.8432], ["H", 0.5126, 0.5807, 0.9109], ["H", 0.5838, 0.1164, 0.9137], ["H", 0.2517, 0.4189, 0.7835]]}, "structure_after_r2scan": {"lattice_angstrom": [[11.424, 0.0, 0.0], [-5.712, 9.894, 0.0], [0.0, 0.0, 26.893]], "sites_fractional": [["W", 0.1193, 0.6267, 0.0504], ["Se", 0.7851, 0.2934, 0.9885], ["Se", 0.7856, 0.2933, 0.1129], ["W", 0.2836, 0.9584, 0.0504], ["Se", 0.9517, 0.6267, 0.9888], ["Se", 0.9528, 0.6267, 0.1128], ["W", 0.1182, 0.1255, 0.0508], ["Se", 0.7851, 0.7928, 0.9886], ["Se", 0.7852, 0.7935, 0.1129], ["W", 0.2841, 0.4588, 0.0508], ["Se", 0.9522, 0.1264, 0.9885], ["Se", 0.9513, 0.126, 0.1128], ["W", 0.4511, 0.7939, 0.0502], ["Se", 0.1183, 0.4594, 0.9884], ["Se", 0.1181, 0.4599, 0.1129], ["W", 0.4514, 0.2934, 0.0509], ["Se", 0.1174, 0.9592, 0.9884], ["Se", 0.1186, 0.9593, 0.1133], ["W", 0.6188, 0.6265, 0.051], ["Se", 0.2847, 0.2925, 0.9886], ["Se", 0.2843, 0.2927, 0.113], ["W", 0.7851, 0.9596, 0.0504], ["Se", 0.451, 0.6262, 0.9893], ["Se", 0.4512, 0.627, 0.1126], ["W", 0.6187, 0.1268, 0.0506], ["Se", 0.2847, 0.7933, 0.9877], ["Se", 0.2853, 0.7927, 0.1125], ["W", 0.7852, 0.4597, 0.0509], ["Se", 0.451, 0.1267, 0.989], ["Se", 0.4504, 0.1251, 0.1124], ["W", 0.9519, 0.7935, 0.0509], ["Se", 0.6185, 0.4595, 0.9889], ["Se", 0.6187, 0.4599, 0.1131], ["W", 0.9518, 0.2932, 0.0507], ["Se", 0.6187, 0.9603, 0.9882], ["Se", 0.6183, 0.9591, 0.1122], ["O", 0.7284, 0.7116, 0.3074], ["O", 0.0642, 0.006, 0.6782], ["N", 0.9411, 0.1994, 0.3439], ["Ta", 0.9095, 0.0898, 0.2881], ["O", 0.5469, 0.7769, 0.4828], ["Ta", 0.1343, 0.4725, 0.5881], ["N", 0.6756, 0.3021, 0.2958], ["O", 0.5915, 0.3191, 0.435], ["Nb", 0.5699, 0.6181, 0.466], ["Ta", 0.8166, 0.4351, 0.3333], ["Ta", 0.4203, 0.7274, 0.701], ["O", 0.5835, 0.7633, 0.6535], ["O", 0.2515, 0.0381, 0.8789], ["Ta", 0.335, 0.2377, 0.3059], ["Ta", 0.6871, 0.967, 0.5057], ["Ta", 0.4838, 0.6352, 0.8205], ["O", 0.7374, 0.0362, 0.2684], ["N", 0.8263, 0.9319, 0.4914], ["O", 0.2463, 0.699, 0.7192], ["O", 0.3155, 0.1814, 0.6437], ["O", 0.6681, 0.9109, 0.5806], ["O", 0.3646, 0.923, 0.7851], ["O", 0.2501, 0.8618, 0.2191], ["O", 0.9393, 0.0167, 0.7805], ["O", 0.1052, 0.9807, 0.4749], ["N", 0.8151, 0.3524, 0.3958], ["Ta", 0.691, 0.7427, 0.6006], ["O", 0.6966, 0.7793, 0.822], ["O", 0.9488, 0.3896, 0.5793], ["Ta", 0.6456, 0.9766, 0.6452], ["N", 0.5024, 0.0509, 0.8648], ["Ta", 0.4085, 0.2523, 0.4374], ["N", 0.4415, 0.2739, 0.2319], ["O", 0.1841, 0.4628, 0.3774], ["Ta", 0.3445, 0.7118, 0.4886], ["O", 0.6992, 0.372, 0.6093], ["O", 0.6064, 0.6473, 0.5452], ["O", 0.9585, 0.7625, 0.5169], ["Ta", 0.7796, 0.4658, 0.449], ["O", 0.2219, 0.0585, 0.2814], ["O", 0.9626, 0.6117, 0.4439], ["O", 0.877, 0.8663, 0.5904], ["O", 0.9835, 0.4635, 0.3056], ["O", 0.4662, 0.9074, 0.5169], ["N", 0.1162, 0.0979, 0.5672], ["O", 0.9829, 0.2654, 0.4406], ["O", 0.4947, 0.4223, 0.314], ["O", 0.3089, 0.3088, 0.7247], ["O", 0.041, 0.7706, 0.7375], ["Ta", 0.7565, 0.2697, 0.5637], ["Ta", 0.4926, 0.368, 0.7481], ["O", 0.0208, 0.2521, 0.2515], ["O", 0.2816, 0.6272, 0.5528], ["O", 0.67, 0.0865, 0.3524], ["O", 0.1834, 0.0173, 0.7774], ["Ta", 0.7233, 0.4734, 0.6644], ["Ta", 0.1596, 0.4027, 0.4514], ["O", 0.3689, 0.5464, 0.4729], ["O", 0.5693, 0.1616, 0.5383], ["N", 0.7783, 0.5681, 0.3632], ["O", 0.2821, 0.988, 0.5691], ["Ta", 0.6142, 0.1151, 0.2869], ["Ta", 0.5985, 0.5815, 0.3515], ["O", 0.3822, 0.0705, 0.4471], ["O", 0.6883, 0.0163, 0.7988], ["O", 0.1616, 0.3556, 0.6306], ["Ta", 0.0197, 0.9264, 0.7403], ["Ta", 0.3181, 0.6509, 0.3504], ["O", 0.6574, 0.3755, 0.7265], ["O", 0.3844, 0.2221, 0.5121], ["O", 0.5161, 0.5574, 0.8773], ["O", 0.7957, 0.1425, 0.5368], ["O", 0.3638, 0.5477, 0.6791], ["O", 0.2453, 0.5392, 0.2871], ["O", 0.8215, 0.8058, 0.7305], ["O", 0.147, 0.3574, 0.527], ["O", 0.346, 0.7234, 0.4151], ["O", 0.4907, 0.4636, 0.4148], ["O", 0.7004, 0.5609, 0.4772], ["Ta", 0.2526, 0.2672, 0.5369], ["O", 0.7957, 0.3828, 0.505], ["Ta", 0.7571, 0.9142, 0.7626], ["O", 0.7567, 0.0003, 0.6993], ["O", 0.3712, 0.3878, 0.5838], ["O", 0.3035, 0.5142, 0.8029], ["O", 0.9092, 0.5503, 0.6786], ["Nb", 0.912, 0.7789, 0.3348], ["Ta", 0.3998, 0.0328, 0.5146], ["O", 0.4824, 0.662, 0.3391], ["Ta", 0.3328, 0.3767, 0.6577], ["Ta", 0.2384, 0.8947, 0.2809], ["O", 0.2121, 0.2904, 0.3096], ["O", 0.1451, 0.8398, 0.6439], ["Ta", 0.0948, 0.381, 0.3059], ["Ta", 0.5064, 0.927, 0.8215], ["O", 0.9411, 0.9523, 0.3133], ["Ta", 0.9687, 0.9349, 0.526], ["O", 0.5206, 0.431, 0.6725], ["O", 0.1393, 0.5927, 0.6351], ["O", 0.6942, 0.0641, 0.4479], ["O", 0.0332, 0.7698, 0.2933], ["Nb", 0.182, 0.025, 0.6208], ["O", 0.735, 0.6314, 0.6381], ["Nb", 0.0965, 0.695, 0.6849], ["O", 0.5447, 0.5289, 0.7777], ["O", 0.702, 0.1497, 0.625], ["O", 0.4434, 0.2439, 0.8005], ["Ta", 0.8123, 0.1845, 0.3987], ["O", 0.2358, 0.8178, 0.4837], ["O", 0.0145, 0.828, 0.3939], ["O", 0.6623, 0.7133, 0.4104], ["O", 0.4563, 0.7639, 0.8575], ["O", 0.2733, 0.7726, 0.3223], ["N", 0.5219, 0.772, 0.76], ["O", 0.4698, 0.9034, 0.6698], ["O", 0.5992, 0.1154, 0.2156], ["Ta", 0.0706, 0.7979, 0.4598], ["O", 0.3431, 0.1925, 0.372], ["Ta", 0.3332, 0.0581, 0.8224], ["O", 0.4291, 0.0294, 0.2973], ["O", 0.1521, 0.552, 0.4708], ["O", 0.252, 0.2866, 0.46], ["H", 0.543, 0.3186, 0.2394], ["H", 0.4278, 0.3387, 0.21], ["H", 0.4167, 0.1901, 0.211], ["H", 0.6469, 0.091, 0.1922], ["H", 0.7554, 0.7539, 0.8385], ["H", 0.5196, 0.582, 0.9118], ["H", 0.5228, 0.1078, 0.8957], ["H", 0.2522, 0.4309, 0.7849]]}, "definitions": "The barrier for holes is the channel's valence edge less the insulator's, and that for electrons is the insulator's conduction edge less the channel's. By our own rule, the glass's valence edge passes over one filled level for every 20 anions, which in oxides usually puts it 0.2 to 0.7 eV under the highest, and with nitrogen can put it further. Its conduction edge passes over up to as many empty levels that are spread over fewer than ten atoms.", "run_times": ["r²SCAN and HSE06 on the channel in our DFT code, 2 runs (3 to 12 atoms): 24 to 45 s each on 16 vCPUs (AMD EPYC, Intel Xeon).", "melt, quench and vibrations of the glass with PET-MAD, 6 runs (98 atoms): 1,876 to 2,404 s each on 4 vCPUs (AMD EPYC).", "r²SCAN relaxation of the glass in our DFT code, 6 runs (98 atoms): 237 to 510 s each on 16 vCPUs (AMD EPYC, Intel Xeon).", "levels of the glass in our DFT code, once with HSE06 and twice with dielectric-dependent PBE0, 6 runs (98 atoms): 251 to 741 s each on 16 vCPUs (AMD EPYC, Intel Xeon).", "melt and quench of the film with PET-MAD, 16 runs (130 atoms): 997 to 2,521 s each on 4 vCPUs (AMD EPYC, Intel Xeon).", "relaxation of the sheet on the film with PET-MAD and D3, 16 runs (166 atoms): 310 to 931 s each on 4 vCPUs (AMD EPYC, Intel Xeon).", "r²SCAN+rVV10 relaxation of the stack in our DFT code, 16 runs (166 atoms): 125 to 437 s each on 16 vCPUs (AMD EPYC, Intel Xeon)."]}